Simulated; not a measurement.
{"formula": "Ba2Ta2O7", "space_group": "Imma", "property": "band gap under pressure", "method": {"name": "r²SCAN, from cells of slightly less and more volume with the shape and atoms relaxed, at 0 K", "program": "dft", "known_error": "In our tests of r²SCAN on nine mostly stiff crystals without moments, the gap's dE/d ln V was on average 1.0 eV from the measured one and its dE/dP 7 meV per GPa, though a soft crystal's error per GPa can be many times that."}, "notes": ["The slopes leave out spin–orbit coupling, which can change them.", "The remaining notes are on the crystal's structure and ground state.", "In a wide-gap oxide of Ti, V, Nb, Ta, Mo or W, the gap in r²SCAN is typically 0 to 15% below the measured edge of absorption, by our tests.", "With spin–orbit coupling a gap in r²SCAN is usually too narrow, so it needn't be nearer the real one than the gap without."], "caution": "Some of these results are doubtful; see the notes after them.", "values": {"gap_slope_with_pressure_meV_per_GPa": 11.3, "gap_slope_with_log_volume_eV": -1.76, "least_direct_gap_slope_with_log_volume_eV": null, "hydrostatic_bulk_modulus_GPa": 156}, "structure": {"cell": {"a": 7.647, "b": 10.698, "c": 7.971}, "sites": [["Ba", "4a", 0, 0, 0], ["Ba", "4c", 0.25, 0.25, 0.25], ["Ta", "4b", 0, 0, 0.5], ["Ta", "4d", 0.25, 0.25, 0.75], ["O", "4e", 0, 0.25, 0.8358], ["O", "8h", 0, 0.0906, 0.2901], ["O", "16j", 0.1895, 0.1187, 0.5821]], "relaxed_in": "r²SCAN", "starting_structure": "a calculated one from the Materials Project"}, "ground_state": {"method": "r²SCAN", "program": "dft", "energy_above_hull_meV_per_atom": 52, "band_gap_eV": 3.48, "band_gap_with_spin_orbit_eV": 3.35, "magnetic_order": "none"}, "notes_on_the_results": {"notes": ["With 2% less and more volume (steps of 0.02 in ln V), and the shape and atoms relaxed, the pressure changes by +3.24 and −2.98 GPa, which is a bulk modulus of 156 GPa. Each 1% of volume changes a by 0.30%, b by 0.30% and c by 0.41%.", "The r²SCAN gap changes by +34 meV when squeezed and by −36 meV when stretched, so dE/d ln V is −1.76 eV and dE/dP is 11.3 meV per GPa.", "The least direct gap changes by −7 meV when squeezed and by −8 meV when stretched. Those make no single slope. The squeezed side alone gives a dE/d ln V of 0.33 eV and the stretched side −0.41, and neither counts as a result.", "The remaining notes are on the crystal's structure and ground state.", "Another structure of this formula, one from the Materials Project in space group Cmcm, lies 38 meV per atom below the crystal."]}, "run_times": {"this_property": ["r²SCAN relaxation in a fixed cell, 6 runs (22 atoms, 5×5×5 k-mesh): from 13 s (2 steps) to 20 s (3 steps) on 16 vCPUs (AMD EPYC), summing to 94 s.", "r²SCAN single point with band energies, 2 runs (22 atoms, 3×3×3 k-mesh, bands at 20 k-points): 14 to 15 s each on 4 vCPUs (AMD EPYC).", "r²SCAN single point with band energies (22 atoms, 3×3×3 k-mesh, bands at 42 k-points): 9 s on 16 vCPUs (AMD EPYC).", "Together these used 29 vCPU-minutes."]}}